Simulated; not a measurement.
{"formula": "Pd4BiAs3", "space_group": "Imm2", "property": "plasma frequency and Fermi velocity", "method": {"name": "r²SCAN", "program": "The DFT code and BoltzTraP2 26.3.1", "known_error": "In our tests on 28 metals, its plasma frequencies missed the measured ones by 13% in the median and were mostly too high, most of all in the magnets Fe and FeSn, at 1.7 and 2.6 times the measured."}, "notes": ["BoltzTraP2 interpolated the bands from 578 irreducible k-points. The sums over the Fermi surface are at 300 K, without spin–orbit coupling. The plasma frequency is Drude's, unscreened. All electrons are taken to have one mean free path λ, which isn't calculated. Correlations that make electrons heavier are left out."], "values": {"plasma_frequency_eV": 3.87, "rms_fermi_velocity_1e5_m_per_s": 5.02, "resistivity_times_mean_free_path_1e-16_ohm_m2": 18.2, "lowest_plasma_frequency_eV": 3.12, "highest_plasma_frequency_eV": 4.92, "resistivity_times_mean_free_path_along_best_axis_1e-16_ohm_m2": 12.4, "resistivity_times_mean_free_path_along_worst_axis_1e-16_ohm_m2": 25.6}, "structure": {"cell": {"a": 3.881, "b": 12.026, "c": 6.332}, "sites": [["Pd", "4d", 0, 0.1241, 0], ["Pd", "4d", 0, 0.3481, 0.1222], ["Bi", "2a", 0, 0, 0.419], ["As", "2b", 0, 0.5, 0.3807], ["As", "4d", 0, 0.2874, 0.7352]], "relaxed_in": "r²SCAN", "starting_structure": "a calculated one, made by putting other elements into a structure from the Materials Project or the Crystallography Open Database and relaxing it with the learned potential PET-OMat"}, "ground_state": {"method": "r²SCAN", "program": "dft", "energy_above_hull_meV_per_atom": 36, "magnetic_order": "none"}, "notes_on_the_results": {"notes": ["The plasma frequency is 4.92 eV along a, 3.31 along c and 3.12 along b, with a root mean square of 3.87. On their own k-mesh, these sums have 0.42 states per eV and atom at the Fermi level.", "The resistivity times λ is 12.4 × 10⁻¹⁶ Ω m² along a, 22.0 along c and 25.6 along b, with a harmonic mean of 18.2."]}, "run_times": {"this_property": ["r²SCAN single point with band energies (8 atoms, 320 k-points, bands at 93 k-points): 37 s on 4 vCPUs (AMD EPYC).", "r²SCAN single point with band energies, 4 runs (8 atoms, 320 k-points): from 19 s (bands at 249 k-points) to 30 s (bands at 578 k-points) on 16 vCPUs (AMD EPYC), summing to 93 s.", "BoltzTraP2, band interpolation and Boltzmann transport, 3 runs (8 atoms, 6 bands): from 5 s (93 irreducible k-points) to 6 s (578 irreducible k-points) on 4 vCPUs (AMD EPYC), summing to 17 s.", "Together these used 28 vCPU-minutes."]}}